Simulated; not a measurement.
{"reaction": "WF6(SMe2) → WF6 + Me2S", "what": "Loss of SMe2 from (dimethyl sulfide)hexafluorotungsten as a neutral molecule, in the gas", "ligands": {"SMe2": "dimethyl sulfide"}, "about": "Each species is calculated as one uncharged molecule in vacuum, in its lowest form found, whatever its form in a real solid, liquid or vapour. Molecules are chosen to fill series, and some have never been made.", "series": ["Loss of L from WF6L as a neutral molecule, in the gas"], "method": {"program": "The DFT code, in Gaussian basis sets, with all electrons and scalar relativity (X2C).", "structures": "Shapes, conformers and spins were searched with the learned potential OrbMol-v2. The lowest few of each spin were then relaxed in PBE0-D3(BJ), which also gave the harmonic vibrations. That used x2c-TZVPPall on C and H, and the energies' basis on other atoms.", "energies": "Single points on those structures, each with a search for lower electronic states, in x2c-TZVPPall (quadruple zeta from K on) with added diffuse functions, and with no counterpoise correction. Open shells are unrestricted, and so is a singlet where that lowers it. Each species has the spin that is lowest in ωB97M-V, which is the main method. ωB97M(2) is a double hybrid.", "CCSD(T)": "On restricted Hartree–Fock orbitals, in x2c-TZVPPall, plus MP2's change on going to x2c-QZVPPall with added diffuse functions. Hf to Hg instead have cc-pwCVTZ-PP and cc-pwCVQZ-PP, with core potentials. The valence is correlated, with any shells just under it, and the rest is frozen. It isn't extrapolated to a complete basis.", "thermal_terms": "An ideal gas at 1 bar, of rigid rotors with PBE0-D3(BJ)'s unscaled harmonic vibrations. The entropy of modes under about 100 cm⁻¹ is damped by Grimme's formula. Only one conformer counts, so entropies and free energies of floppy molecules are rough. All the methods share these terms, and the spin–orbit shift.", "charges_and_bond_orders": "Intrinsic charges and spin populations come from the DFT code's own form of intrinsic atomic orbitals, and bond orders are Wiberg–Mayer indices in similar orbitals.", "spin_orbit_coupling": "Its shift is that of self-consistent two-component PBE0, in a triple-zeta basis with spin–orbit core potentials on heavy atoms. A light degenerate radical has its first-order lowering instead, and a free F, Cl or Br atom has its hydride's shift plus that lowering (an atom's from the DFT code's built-in PBE atom)."}, "check_against_measurements": "On 25 measured binding enthalpies of neutral ligands (mostly CO on transition metals, and amines and ethers on group 13), ωB97M-V is off by a mean of 13 kJ/mol (12%), and misses the marks that were set beforehand. Its changes between like molecules are 52% off, and 23 of the 27 clear ones have the right sign. The other methods' mean errors are PBE0-D3(BJ) 14% (a miss), r²SCAN-D4 17% (a miss), ωB97M(2) 27% (a miss), CCSD(T) 9.9% on 18. CCSD(T)'s leaves out 2 cases with a free Cu atom or opposed spins, withheld by a rule made after this check showed that such values can be far off.", "check_of_the_search": "Of 139 random reactions that were searched again, with 2.5 times the effort and other random starts, 0 of 263 species and 2 of 32 saddles came out over 4 kJ/mol lower. The largest fall in a barrier was 41 kJ/mol (13%). The reaction enthalpies moved by a mean of 0.1 kJ/mol (0.04%). That leaves out 1 whose repeat hadn't ended.", "products_less_reactants": {"enthalpy_at_298_K_kJ_per_mol": {"ωB97M-V": 15.7, "PBE0-D3(BJ)": 17.4, "r²SCAN-D4": 22.2, "ωB97M(2)": 15.5, "CCSD(T)": 6.9}, "agreement": "The 5 values agree on its sign. They span 15 kJ/mol, or 97% of ωB97M-V's.", "its_parts_kJ_per_mol": {"ωB97M-V electronic energy": 22.1, "spin–orbit shift": 0.5, "PBE0-D3(BJ) zero-point energy": -8.3, "heating to 298 K": 1.4}, "PBE0-D3(BJ)_entropy_at_298_K_J_per_mol_K": 156, "ωB97M-V_Gibbs_energy_at_1_bar_kJ_per_mol": {"298 K": -31, "500 K": -63, "700 K": -95}, "D3(BJ)_dispersion's_part_of_PBE0's_value_kJ_per_mol": 15.7}, "the_broken_bond_in_PBE0-D3(BJ)": {"ligand": "SMe2", "distances_Å": {"W–S": 2.719}, "bond_order": 0.45, "relaxed_force_constant_N_per_m": 64, "ligand's_intrinsic_charge_e": 0.34, "ligand's_Bader_charge_e": 0.28, "electronic_energy_to_part_the_unrelaxed_fragments_kJ_per_mol": 124, "their_relaxation_afterwards_kJ_per_mol": {"the rest": -98, "the ligand": -2}}, "ceilings_on_the_rate": {"method": "A rough ceiling, as no path was searched: the equilibrium constant, times the rate at which the two products would rejoin if every collision of hard spheres 5 Å across did so, and at most kT/h. A barrier to rejoining, a change of spin or the need to line up makes the real rate lower, perhaps by powers of ten. It's the forward rate alone, in the high-pressure limit, so a small molecule at a reactor's pressure can be far slower, and a surface far faster. The rates aren't checked against measurements, and an error of 10 kJ/mol changes one 8-fold at 300 °C. The methods share their entropies, whose error can be tenfold too, and isn't in the spread.", "200 °C": "In every method it's at the cap that kT/h sets, 10^13.0 per s, so the energies don't limit it.", "300 °C": "In every method it's at the cap that kT/h sets, 10^13.1 per s, so the energies don't limit it.", "400 °C": "In every method it's at the cap that kT/h sets, 10^13.1 per s, so the energies don't limit it."}, "species": [{"species": "WF6(SMe2)", "name": "(dimethyl sulfide)hexafluorotungsten", "formula": "C2H6F6SW", "spin": "singlet", "starts_relaxed": {"by the learned potential": 40, "by DFT, until clearly higher": 4}, "in_PBE0-D3(BJ)": {"bonds_to_the_centre": [{"ligand": "F", "count": 3, "distances_Å": {"W–F": 1.867}, "bond_order": 0.74, "relaxed_force_constant_N_per_m": 377, "ligand's_intrinsic_charge_e": -0.47}, {"ligand": "F", "count": 3, "distances_Å": {"W–F": 1.85}, "bond_order": 0.78, "relaxed_force_constant_N_per_m": 426, "ligand's_intrinsic_charge_e": -0.43}, {"ligand": "SMe2", "count": 1, "distances_Å": {"W–S": 2.719}, "bond_order": 0.45, "relaxed_force_constant_N_per_m": 64, "ligand's_intrinsic_charge_e": 0.34}], "angles_degrees": {"F–W–F": [77, 79, 80, 81, 91, 126, 127, 131, 146, 149], "F–W–S": [72, 73, 74, 75, 141, 142]}, "centre's_charge_e": {"intrinsic": 2.38, "Bader": 3.43}, "dipole_moment_D": 5.82, "highest_filled_level_eV": -8.39, "orbital_gap_eV": 4.98, "zero_point_energy_kJ_per_mol": 245.1, "entropy_at_298_K_J_per_mol_K": 481, "strongest_harmonic_infrared_bands_[cm⁻¹,km/mol]": [[335, 64], [659, 174], [668, 172], [682, 222], [722, 87]], "atoms_Å": "W 0.000 0.000 0.000; F 0.805 1.684 0.015; F -1.136 0.523 -1.388; F -1.251 0.974 0.954; F -0.437 -1.136 1.393; F 1.704 -0.464 0.561; F -0.161 -1.620 -0.910; C 0.790 -0.819 -3.437; S 1.596 0.184 -2.194; C 1.238 1.816 -2.840; H 1.253 -0.612 -4.401; H -0.276 -0.598 -3.461; H 0.946 -1.860 -3.169; H 1.656 2.540 -2.145; H 0.162 1.958 -2.925; H 1.720 1.916 -3.812"}}, {"species": "WF6", "name": "tungsten hexafluoride", "formula": "F6W", "spin": "singlet", "starts_relaxed": {"by the learned potential": 16, "by DFT, until clearly higher": 3}, "in_PBE0-D3(BJ)": {"bonds_to_the_centre": [{"ligand": "F", "count": 6, "distances_Å": {"W–F": 1.831}, "bond_order": 0.82, "relaxed_force_constant_N_per_m": 517, "ligand's_intrinsic_charge_e": -0.41}], "angles_degrees": {"F–W–F": [90, 180]}, "centre's_charge_e": {"intrinsic": 2.49, "Bader": 3.57}, "dipole_moment_D": 0.0, "highest_filled_level_eV": -12.77, "orbital_gap_eV": 8.29, "zero_point_energy_kJ_per_mol": 38.1, "entropy_at_298_K_J_per_mol_K": 353, "strongest_harmonic_infrared_bands_[cm⁻¹,km/mol]": [[246, 103], [716, 837]], "atoms_Å": "W 0.000 0.000 0.000; F -1.248 -1.282 -0.390; F 1.213 -0.853 -1.074; F 1.245 1.285 0.390; F -1.214 0.851 1.075; F 0.573 -0.989 1.431; F -0.570 0.990 -1.431"}}, {"species": "Me2S", "name": "dimethyl sulfide", "formula": "C2H6S", "smiles": "CSC", "spin": "singlet"}], "run_times": ["search over shapes, conformers and spins, with the learned potential OrbMol-v2, 3 runs (7 to 16 atoms): 14 to 125 s each on 4 vCPUs (AMD EPYC).", "PBE0-D3(BJ) relaxations and vibrations, in the DFT code (16 atoms): 700 s on 8 vCPUs (AMD EPYC).", "single points in four functionals, with PBE0's charges and bond orders, in the DFT code (16 atoms): 169 s on 8 vCPUs (AMD EPYC).", "PBE0-D3(BJ) relaxations and vibrations, in the DFT code, 2 runs (7 to 9 atoms): 12 to 402 s each on 4 vCPUs (AMD EPYC).", "single points in four functionals, with PBE0's charges and bond orders, in the DFT code, 2 runs (7 to 9 atoms): 29 to 54 s each on 4 vCPUs (AMD EPYC).", "PBE0 single points without and with spin–orbit coupling, in the DFT code (16 atoms): 25 s on 8 vCPUs (Intel Xeon).", "CCSD(T) in a triple-zeta basis, and MP2 in a quadruple-zeta one, in the DFT code (16 atoms): 26 s on one H100.", "PBE0 single points without and with spin–orbit coupling, in the DFT code, 2 runs (7 to 9 atoms): 4 to 6 s each on 4 vCPUs (AMD EPYC).", "CCSD(T) in a triple-zeta basis, and MP2 in a quadruple-zeta one, in the DFT code (7 atoms): 54 s on 16 vCPUs (AMD EPYC).", "CCSD(T) in a triple-zeta basis, and MP2 in a quadruple-zeta one, in the DFT code (9 atoms): 10 s on 8 vCPUs (AMD EPYC).", "PBE0-D3(BJ) single points of the two unrelaxed fragments, in the DFT code (7 atoms): 16 s on 8 vCPUs (AMD EPYC)."]}